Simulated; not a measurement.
{"series": "elimination from an adsorbed fragment, as the site's atoms change (reaction: SiH₂Cl* → SiH* + HCl(g); crystal: Si; face: (110); cover of the other sites: H; site: two bonded surface atoms)", "what_changes": "the site's atoms", "about": "These values are gathered from the members' own records, and the series may have further members that aren't given here. A pair of members is compared in the methods that have both. The methods disagree on it if two put it in opposite orders, each by more than any stated margin, and it's otherwise too close to tell if one is within that margin. Signs are counted likewise. A percentage is null where the mean size is within the margin. Agreement between methods doesn't show that they're right.", "quantities": [{"quantity": "the barrier from the lowest earlier minimum on the surface to the saddle, in eV", "methods_and_checks": ["Plane-wave PAW DFT on slabs in the DFT code, with no zero-point terms. A learned potential proposed the structures, r²SCAN+rVV10 converged them, and any other method is a single point on those. This sort of step hasn't been checked against measurements. Where 17 of our saddles' energies from the gas were set against experiments, mostly for small molecules on silicon and metals, r²SCAN+rVV10 was off by 0.38 eV on average (70% of their mean size), and too low in 16. On the same structures the error was 0.30 eV (55%) in rev-vdW-DF2, 0.28 eV (51%) in RPBE. RPBE has no dispersion term, so can put a state that dispersion binds, as it does a large adsorbed molecule, far too high. The methods' agreement is therefore also counted without it. A value “on a cluster” is a hybrid's on the slab, corrected to the named method on a cluster that is cut from it, and so isn't independent of that hybrid's."], "members": [{"member": "at two bonded surface atoms (Ge–SiH₂Cl and Ge–H)", "r²SCAN+rVV10": 2.74, "CCSD(T) on a cluster": 3.11, "HSE06-D3(BJ)": 2.76, "rev-vdW-DF2": 2.47, "RPBE": 2.5, "ωB97M-V": 3.1}, {"member": "at two bonded surface atoms (Si–SiH₂Cl and Si–H)", "r²SCAN+rVV10": 2.75, "CCSD(T) on a cluster": 3.12, "HSE06-D3(BJ)": 2.76, "rev-vdW-DF2": 2.49, "RPBE": 2.53, "ωB97M-V": 3.1}], "agreement": {"margin": 0.03, "all methods but CCSD(T) on a cluster and RPBE": {"on_each_member's_sign": {"agree": 2, "disagree": 0}, "on_each_pair's_order": {"agree": 0, "disagree": 0, "too_close_to_tell": 1}}, "all methods": {"on_each_member's_sign": {"agree": 2, "disagree": 0}, "on_each_pair's_order": {"agree": 0, "disagree": 0, "too_close_to_tell": 1}}, "HSE06-D3(BJ) against r²SCAN+rVV10": {"on_each_member's_sign": {"agree": 2, "disagree": 0}, "on_each_pair's_order": {"agree": 0, "disagree": 0, "too_close_to_tell": 1}, "mean_difference": 0.015, "mean_absolute_difference_as_percent_of_the_mean_size": 0.5, "mean_absolute_difference_in_changes_between_members_as_percent_of_their_mean_size": null}, "rev-vdW-DF2 against r²SCAN+rVV10": {"on_each_member's_sign": {"agree": 2, "disagree": 0}, "on_each_pair's_order": {"agree": 0, "disagree": 0, "too_close_to_tell": 1}, "mean_difference": -0.265, "mean_absolute_difference_as_percent_of_the_mean_size": 9.7, "mean_absolute_difference_in_changes_between_members_as_percent_of_their_mean_size": null}, "ωB97M-V against r²SCAN+rVV10": {"on_each_member's_sign": {"agree": 2, "disagree": 0}, "on_each_pair's_order": {"agree": 0, "disagree": 0, "too_close_to_tell": 1}, "mean_difference": 0.355, "mean_absolute_difference_as_percent_of_the_mean_size": 12.9, "mean_absolute_difference_in_changes_between_members_as_percent_of_their_mean_size": null}, "CCSD(T) on a cluster against r²SCAN+rVV10": {"on_each_member's_sign": {"agree": 2, "disagree": 0}, "on_each_pair's_order": {"agree": 0, "disagree": 0, "too_close_to_tell": 1}, "mean_difference": 0.37, "mean_absolute_difference_as_percent_of_the_mean_size": 13.5, "mean_absolute_difference_in_changes_between_members_as_percent_of_their_mean_size": null}, "RPBE against r²SCAN+rVV10": {"on_each_member's_sign": {"agree": 2, "disagree": 0}, "on_each_pair's_order": {"agree": 0, "disagree": 0, "too_close_to_tell": 1}, "mean_difference": -0.23, "mean_absolute_difference_as_percent_of_the_mean_size": 8.4, "mean_absolute_difference_in_changes_between_members_as_percent_of_their_mean_size": null}}}, {"quantity": "the largest rise on the whole way from the reactants to the products, any desorption included, in eV", "methods_and_checks": ["Plane-wave PAW DFT on slabs in the DFT code, with no zero-point terms. A learned potential proposed the structures, r²SCAN+rVV10 converged them, and any other method is a single point on those. This sort of step hasn't been checked against measurements. Where 17 of our saddles' energies from the gas were set against experiments, mostly for small molecules on silicon and metals, r²SCAN+rVV10 was off by 0.38 eV on average (70% of their mean size), and too low in 16. On the same structures the error was 0.30 eV (55%) in rev-vdW-DF2, 0.28 eV (51%) in RPBE. RPBE has no dispersion term, so can put a state that dispersion binds, as it does a large adsorbed molecule, far too high. The methods' agreement is therefore also counted without it. A value “on a cluster” is a hybrid's on the slab, corrected to the named method on a cluster that is cut from it, and so isn't independent of that hybrid's."], "members": [{"member": "at two bonded surface atoms (Ge–SiH₂Cl and Ge–H)", "r²SCAN+rVV10": 2.98, "CCSD(T) on a cluster": 3.11, "HSE06-D3(BJ)": 2.91, "rev-vdW-DF2": 2.66, "RPBE": 2.5, "ωB97M-V": 3.1}, {"member": "at two bonded surface atoms (Si–SiH₂Cl and Si–H)", "r²SCAN+rVV10": 3.03, "CCSD(T) on a cluster": 3.12, "HSE06-D3(BJ)": 2.96, "rev-vdW-DF2": 2.73, "RPBE": 2.53, "ωB97M-V": 3.1}], "agreement": {"margin": 0.03, "all methods but CCSD(T) on a cluster and RPBE": {"on_each_member's_sign": {"agree": 2, "disagree": 0}, "on_each_pair's_order": {"agree": 0, "disagree": 0, "too_close_to_tell": 1}}, "all methods": {"on_each_member's_sign": {"agree": 2, "disagree": 0}, "on_each_pair's_order": {"agree": 0, "disagree": 0, "too_close_to_tell": 1}}, "HSE06-D3(BJ) against r²SCAN+rVV10": {"on_each_member's_sign": {"agree": 2, "disagree": 0}, "on_each_pair's_order": {"agree": 1, "disagree": 0}, "mean_difference": -0.07, "mean_absolute_difference_as_percent_of_the_mean_size": 2.3, "mean_absolute_difference_in_changes_between_members_as_percent_of_their_mean_size": 0.0}, "rev-vdW-DF2 against r²SCAN+rVV10": {"on_each_member's_sign": {"agree": 2, "disagree": 0}, "on_each_pair's_order": {"agree": 1, "disagree": 0}, "mean_difference": -0.31, "mean_absolute_difference_as_percent_of_the_mean_size": 10.3, "mean_absolute_difference_in_changes_between_members_as_percent_of_their_mean_size": 40.0}, "ωB97M-V against r²SCAN+rVV10": {"on_each_member's_sign": {"agree": 2, "disagree": 0}, "on_each_pair's_order": {"agree": 0, "disagree": 0, "too_close_to_tell": 1}, "mean_difference": 0.095, "mean_absolute_difference_as_percent_of_the_mean_size": 3.2, "mean_absolute_difference_in_changes_between_members_as_percent_of_their_mean_size": 100.0}, "CCSD(T) on a cluster against r²SCAN+rVV10": {"on_each_member's_sign": {"agree": 2, "disagree": 0}, "on_each_pair's_order": {"agree": 0, "disagree": 0, "too_close_to_tell": 1}, "mean_difference": 0.11, "mean_absolute_difference_as_percent_of_the_mean_size": 3.7, "mean_absolute_difference_in_changes_between_members_as_percent_of_their_mean_size": 80.0}, "RPBE against r²SCAN+rVV10": {"on_each_member's_sign": {"agree": 2, "disagree": 0}, "on_each_pair's_order": {"agree": 0, "disagree": 0, "too_close_to_tell": 1}, "mean_difference": -0.49, "mean_absolute_difference_as_percent_of_the_mean_size": 16.3, "mean_absolute_difference_in_changes_between_members_as_percent_of_their_mean_size": 40.0}}}, {"quantity": "the reaction energy, in eV", "methods_and_checks": ["Plane-wave PAW DFT on slabs in the DFT code, with no zero-point terms. A learned potential proposed the structures, r²SCAN+rVV10 converged them, and any other method is a single point on those. This sort of step hasn't been checked against measurements. Where 17 of our saddles' energies from the gas were set against experiments, mostly for small molecules on silicon and metals, r²SCAN+rVV10 was off by 0.38 eV on average (70% of their mean size), and too low in 16. On the same structures the error was 0.30 eV (55%) in rev-vdW-DF2, 0.28 eV (51%) in RPBE. RPBE has no dispersion term, so can put a state that dispersion binds, as it does a large adsorbed molecule, far too high. The methods' agreement is therefore also counted without it. A value “on a cluster” is a hybrid's on the slab, corrected to the named method on a cluster that is cut from it, and so isn't independent of that hybrid's."], "members": [{"member": "at two bonded surface atoms (Ge–SiH₂Cl and Ge–H)", "r²SCAN+rVV10": 2.9, "HSE06-D3(BJ)": 2.84, "rev-vdW-DF2": 2.59, "RPBE": 2.36, "ωB97M-V": 3.02}, {"member": "at two bonded surface atoms (Si–SiH₂Cl and Si–H)", "r²SCAN+rVV10": 2.98, "HSE06-D3(BJ)": 2.93, "rev-vdW-DF2": 2.69, "RPBE": 2.46, "ωB97M-V": 3.08}], "agreement": {"margin": 0.03, "all methods but RPBE": {"on_each_member's_sign": {"agree": 2, "disagree": 0}, "on_each_pair's_order": {"agree": 1, "disagree": 0}}, "all methods": {"on_each_member's_sign": {"agree": 2, "disagree": 0}, "on_each_pair's_order": {"agree": 1, "disagree": 0}}, "HSE06-D3(BJ) against r²SCAN+rVV10": {"on_each_member's_sign": {"agree": 2, "disagree": 0}, "on_each_pair's_order": {"agree": 1, "disagree": 0}, "mean_difference": -0.055, "mean_absolute_difference_as_percent_of_the_mean_size": 1.9, "mean_absolute_difference_in_changes_between_members_as_percent_of_their_mean_size": 12.5}, "rev-vdW-DF2 against r²SCAN+rVV10": {"on_each_member's_sign": {"agree": 2, "disagree": 0}, "on_each_pair's_order": {"agree": 1, "disagree": 0}, "mean_difference": -0.3, "mean_absolute_difference_as_percent_of_the_mean_size": 10.2, "mean_absolute_difference_in_changes_between_members_as_percent_of_their_mean_size": 25.0}, "ωB97M-V against r²SCAN+rVV10": {"on_each_member's_sign": {"agree": 2, "disagree": 0}, "on_each_pair's_order": {"agree": 1, "disagree": 0}, "mean_difference": 0.11, "mean_absolute_difference_as_percent_of_the_mean_size": 3.7, "mean_absolute_difference_in_changes_between_members_as_percent_of_their_mean_size": 25.0}, "RPBE against r²SCAN+rVV10": {"on_each_member's_sign": {"agree": 2, "disagree": 0}, "on_each_pair's_order": {"agree": 1, "disagree": 0}, "mean_difference": -0.53, "mean_absolute_difference_as_percent_of_the_mean_size": 18.0, "mean_absolute_difference_in_changes_between_members_as_percent_of_their_mean_size": 25.0}}}]}